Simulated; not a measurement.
{"series": "Core levels after adsorption of the hydrides of Ge, As, Se and Br on bare NiSi(010), in the setting Pnma, whose b is the shortest axis", "what_changes": "the element", "about": "These values are gathered from the members' own records, and the series may have further members that aren't given here. A pair of members is compared in the methods that have both. The methods disagree on it if two put it in opposite orders, each by more than any stated margin, and it's otherwise too close to tell if one is within that margin. Signs are counted likewise. A percentage is null where the mean size is within the margin. Agreement between methods doesn't show that they're right.", "quantities": [{"quantity": "shift of the named atom's line from the free molecule's, in eV", "methods_and_checks": ["Plane-wave PAW DFT in VASP 6.6.1, as the difference of total energies with and without a core hole, corrected on a surface for the hole's periodic images. Each functional takes the same structure, which r²SCAN+rVV10 in our DFT code relaxed, mostly from a learned potential's proposal. Each element's binding energies are tied to one measured line, so the functionals' agreement on their size shows little, and it's their changes between members that test them. The runs have a frozen core, and on our test molecules r²SCAN's 2p shifts of Al, Si, P and S were on average 6 to 7% larger than all-electron PySCF's, by up to 0.6 eV, and some metals' were off by as large a share or more. A small shift whose initial- and final-state parts nearly cancel can be off by a larger one. A member with unlike atoms of an element gives the sort that its note names. Unless the quantity names an element, that atom can be of another element from one member to the next, as the one that binds comes first. Outside metals each face has its own zero, its vacuum level, so a change of binding energy between faces includes that of their potentials, and spectra wouldn't show it as it stands. Members can differ in their site and coverage, and their own records have the known errors."], "members": [{"member": "GeH4", "note": "3d5/2 of Ge in GeH4, bonded to 4 H, and to 2 Ni of the surface; counted from free GeH4's Ge bonded to 4 H; its own record has a doubt; its sort is unchecked against measurements", "r²SCAN": -2.26, "RPBE": -2.37, "PBEsol": -2.22}, {"member": "AsH3", "note": "3d5/2 of As in AsH3, bonded to 3 H, and to Ni of the surface; counted from free AsH3's As bonded to 3 H; its sort is unchecked against measurements", "r²SCAN": -1.57, "RPBE": -1.75, "PBEsol": -1.61}, {"member": "H2Se", "note": "3d5/2 of Se in H2Se, bonded to 2 H, and to Ni of the surface; counted from free H2Se's Se bonded to 2 H; its sort is unchecked against measurements", "r²SCAN": -1.76, "RPBE": -1.94, "PBEsol": -1.78}, {"member": "HBr", "note": "3d5/2 of Br in HBr, bonded to H, and to Ni of the surface; counted from free HBr's Br bonded to H; its sort is unchecked against measurements", "r²SCAN": -1.89, "RPBE": -2.13, "PBEsol": -1.97}], "agreement": {"margin": 0.1, "all methods": {"on_each_member's_sign": {"agree": 4, "disagree": 0}, "on_each_pair's_order": {"agree": 6, "disagree": 0}}, "RPBE against r²SCAN": {"on_each_member's_sign": {"agree": 4, "disagree": 0}, "on_each_pair's_order": {"agree": 6, "disagree": 0}, "mean_difference": -0.178, "mean_absolute_difference_as_percent_of_the_mean_size": 9.5, "mean_absolute_difference_in_changes_between_members_as_percent_of_their_mean_size": 17.7}, "PBEsol against r²SCAN": {"on_each_member's_sign": {"agree": 4, "disagree": 0}, "on_each_pair's_order": {"agree": 6, "disagree": 0}, "mean_difference": -0.025, "mean_absolute_difference_as_percent_of_the_mean_size": 2.4, "mean_absolute_difference_in_changes_between_members_as_percent_of_their_mean_size": 17.3}}}, {"quantity": "shift from the substrate's own line, of a surface atom that the species has changed, in eV", "methods_and_checks": ["Plane-wave PAW DFT in VASP 6.6.1, as the difference of total energies with and without a core hole, corrected on a surface for the hole's periodic images. Each functional takes the same structure, which r²SCAN+rVV10 in our DFT code relaxed, mostly from a learned potential's proposal. Each element's binding energies are tied to one measured line, so the functionals' agreement on their size shows little, and it's their changes between members that test them. The runs have a frozen core, and on our test molecules r²SCAN's 2p shifts of Al, Si, P and S were on average 6 to 7% larger than all-electron PySCF's, by up to 0.6 eV, and some metals' were off by as large a share or more. A small shift whose initial- and final-state parts nearly cancel can be off by a larger one. A member with unlike atoms of an element gives the sort that its note names. Unless the quantity names an element, that atom can be of another element from one member to the next, as the one that binds comes first. Outside metals each face has its own zero, its vacuum level, so a change of binding energy between faces includes that of their potentials, and spectra wouldn't show it as it stands. Members can differ in their site and coverage, and their own records have the known errors."], "members": [{"member": "GeH4", "note": "2p3/2 of surface Ni bonded to H and 4 Si, and to Ge of the species; its own record has a doubt; its sort is unchecked against measurements", "r²SCAN": -0.22, "RPBE": -0.22, "PBEsol": -0.22}, {"member": "AsH3", "note": "2p3/2 of surface Ni bonded to 4 Si, and to As of the species; its sort is unchecked against measurements", "r²SCAN": -0.55, "RPBE": -0.53, "PBEsol": -0.53}, {"member": "H2Se", "note": "2p3/2 of surface Ni bonded to 4 Si, and to Se of the species; its sort is unchecked against measurements", "r²SCAN": -0.7, "RPBE": -0.67, "PBEsol": -0.66}, {"member": "HBr", "note": "2p3/2 of surface Ni bonded to 4 Si, and to Br of the species; its sort is unchecked against measurements", "r²SCAN": -0.86, "RPBE": -0.83, "PBEsol": -0.82}], "agreement": {"margin": 0.1, "all methods": {"on_each_member's_sign": {"agree": 4, "disagree": 0}, "on_each_pair's_order": {"agree": 6, "disagree": 0}}, "RPBE against r²SCAN": {"on_each_member's_sign": {"agree": 4, "disagree": 0}, "on_each_pair's_order": {"agree": 6, "disagree": 0}, "mean_difference": 0.02, "mean_absolute_difference_as_percent_of_the_mean_size": 3.4, "mean_absolute_difference_in_changes_between_members_as_percent_of_their_mean_size": 4.8}, "PBEsol against r²SCAN": {"on_each_member's_sign": {"agree": 4, "disagree": 0}, "on_each_pair's_order": {"agree": 6, "disagree": 0}, "mean_difference": 0.025, "mean_absolute_difference_as_percent_of_the_mean_size": 4.3, "mean_absolute_difference_in_changes_between_members_as_percent_of_their_mean_size": 6.8}}}]}